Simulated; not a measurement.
{"formula": "Mg2CdTe3", "space_group": "Cc", "property": "Raman spectrum", "method": {"name": "harmonic modes at Γ, from force constants by displacements in r²SCAN+rVV10, and Born charges and Raman tensors by perturbation theory in r²SCAN, with Placzek's formula for a powder's areas at 532 nm and 300 K, off resonance", "program": "The DFT code, with our own scripts for the modes, their symmetries and their areas", "known_error": "In our tests on 40 insulators, half of 110 measured Raman lines were met within 1.4%, and nine in ten within 7%; the line of largest area was the one that is measured strongest in 8 of 10 crystals (whose spectra we took from memory), and no efficiency was set against a measured one."}, "notes": ["Strongest means of largest area. Widths aren't calculated, and a narrow line may stand taller.", "Only a few kinds of bond are examined in naming a mode's motion, so it may also stretch others.", "The values leave out spin–orbit coupling.", "The remaining notes are on the crystal's structure and ground state.", "The gap in r²SCAN+rVV10 is typically 20 to 30% too narrow, by our tests.", "With spin–orbit coupling a gap in r²SCAN+rVV10 is usually too narrow, so it needn't be nearer the real one than the gap without."], "caution": "Some of these results are doubtful; see the notes after them.", "values": {"lines_allowed_by_symmetry": 33, "strongest_line_cm-1": 50, "strongest_line_percent_of_area": 26, "strongest_line_efficiency_1e-9_per_cm_per_sr": 110, "total_efficiency_1e-9_per_cm_per_sr": 420, "lines": [{"frequency_cm-1": 33, "symmetry": "A″", "area_percent_of_strongest": null, "kinetic_energy_and_motion": "Te 59%, Cd 35%"}, {"frequency_cm-1": 33, "symmetry": "A′", "area_percent_of_strongest": null, "kinetic_energy_and_motion": "Te 62%, Cd 31%"}, {"frequency_cm-1": 43, "symmetry": "A″", "area_percent_of_strongest": null, "kinetic_energy_and_motion": "Te 59%, Cd 33%"}, {"frequency_cm-1": 46, "symmetry": "A′", "area_percent_of_strongest": null, "kinetic_energy_and_motion": "Te 65%, Cd 25%"}, {"frequency_cm-1": 50, "symmetry": "A′", "area_percent_of_strongest": 100, "kinetic_energy_and_motion": "Te 69%, Cd 19%"}, {"frequency_cm-1": 55, "symmetry": "A″", "area_percent_of_strongest": 26, "kinetic_energy_and_motion": "Te 73%"}, {"frequency_cm-1": 64, "symmetry": "A″", "area_percent_of_strongest": 68, "kinetic_energy_and_motion": "Te 64%, Cd 25%"}, {"frequency_cm-1": 66, "symmetry": "A′", "area_percent_of_strongest": 34, "kinetic_energy_and_motion": "Te 68%, Cd 21%"}, {"frequency_cm-1": 71, "symmetry": "A′", "area_percent_of_strongest": 36, "kinetic_energy_and_motion": "Te 73%"}, {"frequency_cm-1": 72, "symmetry": "A″", "area_percent_of_strongest": 9, "kinetic_energy_and_motion": "Te 74%"}, {"frequency_cm-1": 113, "symmetry": "A′", "area_percent_of_strongest": 22, "kinetic_energy_and_motion": "Te 93%"}, {"frequency_cm-1": 114, "symmetry": "A″", "area_percent_of_strongest": 1, "kinetic_energy_and_motion": "Te 96%"}, {"frequency_cm-1": 115, "symmetry": "A″", "area_percent_of_strongest": 1, "kinetic_energy_and_motion": "Te 87%"}, {"frequency_cm-1": 116, "symmetry": "A′", "area_percent_of_strongest": 54, "kinetic_energy_and_motion": "Te 95%"}, {"frequency_cm-1": 120, "symmetry": "A″", "area_percent_of_strongest": "<1", "kinetic_energy_and_motion": "Te 94%"}, {"frequency_cm-1": 138, "symmetry": "A′", "area_percent_of_strongest": 6, "kinetic_energy_and_motion": "Cd 52%, Te 47%; stretches Cd–Te"}, {"frequency_cm-1": 140, "symmetry": "A″", "area_percent_of_strongest": 3, "kinetic_energy_and_motion": "Cd 50%, Te 49%; stretches Cd–Te"}, {"frequency_cm-1": 141, "symmetry": "A′", "area_percent_of_strongest": 4, "kinetic_energy_and_motion": "Te 54%, Cd 45%; stretches Cd–Te"}, {"frequency_cm-1": 142, "symmetry": "A″", "area_percent_of_strongest": 2, "kinetic_energy_and_motion": "Te 52%, Cd 47%; stretches Cd–Te"}, {"frequency_cm-1": 144, "symmetry": "A″", "area_percent_of_strongest": 2, "kinetic_energy_and_motion": "Te 58%, Cd 42%; stretches Cd–Te"}, {"frequency_cm-1": 145, "symmetry": "A′", "area_percent_of_strongest": 2, "kinetic_energy_and_motion": "Te 59%, Cd 41%; stretches Cd–Te"}, {"frequency_cm-1": 238, "symmetry": "A″", "area_percent_of_strongest": 2, "kinetic_energy_and_motion": "Mg 83%, Te 17%; stretches Mg–Te"}, {"frequency_cm-1": 240, "symmetry": "A′", "area_percent_of_strongest": 1, "kinetic_energy_and_motion": "Mg 84%, Te 15%; stretches Mg–Te"}, {"frequency_cm-1": 241, "symmetry": "A′", "area_percent_of_strongest": 1, "kinetic_energy_and_motion": "Mg 84%, Te 16%; stretches Mg–Te"}, {"frequency_cm-1": 243, "symmetry": "A″", "area_percent_of_strongest": 1, "kinetic_energy_and_motion": "Mg 86%; stretches Mg–Te"}, {"frequency_cm-1": 243, "symmetry": "A″", "area_percent_of_strongest": 4, "kinetic_energy_and_motion": "Mg 86%; stretches Mg–Te"}, {"frequency_cm-1": 244, "symmetry": "A′", "area_percent_of_strongest": 4, "kinetic_energy_and_motion": "Mg 85%, Te 15%; stretches Mg–Te"}, {"frequency_cm-1": 245, "symmetry": "A′", "area_percent_of_strongest": 1, "kinetic_energy_and_motion": "Mg 84%, Te 16%; stretches Mg–Te"}, {"frequency_cm-1": 247, "symmetry": "A″", "area_percent_of_strongest": 2, "kinetic_energy_and_motion": "Mg 89%; stretches Mg–Te"}, {"frequency_cm-1": 253, "symmetry": "A′", "area_percent_of_strongest": 2, "kinetic_energy_and_motion": "Mg 93%; stretches Mg–Te"}, {"frequency_cm-1": 256, "symmetry": "A″", "area_percent_of_strongest": "<1", "kinetic_energy_and_motion": "Mg 95%; stretches Mg–Te"}, {"frequency_cm-1": 258, "symmetry": "A′", "area_percent_of_strongest": "<1", "kinetic_energy_and_motion": "Mg 95%; stretches Mg–Te"}, {"frequency_cm-1": 268, "symmetry": "A″", "area_percent_of_strongest": "<1", "kinetic_energy_and_motion": "Mg 97%; stretches Mg–Te"}], "optical_modes_by_where_symmetry_allows_them": {"Raman and infrared": "16A′ + 17A″"}, "mean_electronic_permittivity": 5.64}, "structure": {"cell": {"a": 7.914, "b": 13.713, "c": 7.921, "beta": 109.45}, "sites": [["Mg", "4a", 0, 0.0831, 0], ["Mg", "4a", 0.0017, 0.2495, 0.5001], ["Cd", "4a", 0.0016, 0.4161, 1.0007], ["Te", "4a", 0.3733, 0.0853, 0.122], ["Te", "4a", 0.3748, 0.2524, 0.6272], ["Te", "4a", 0.3806, 0.4166, 0.1272]], "relaxed_in": "r²SCAN+rVV10", "starting_structure": "a calculated one from the Alexandria database"}, "ground_state": {"method": "r²SCAN+rVV10", "program": "dft", "energy_above_hull_meV_per_atom": 2, "magnetic_order": "none"}, "notes_on_the_results": {"notes": ["Its lines under 50 cm⁻¹ aren't counted among the strongest, in the shares or in the efficiencies. They lie close to the laser's own line, and their areas go nearly as the inverse square of an unsure frequency. As calculated, and in percent of the strongest line above 50 cm⁻¹, those areas are under 1 at 33, 4 at 33, 12 at 43 and 128 at 46 cm⁻¹.", "The line at 64 cm⁻¹ is 68% as strong as the strongest, so the calculation's error could make them change places.", "In the vibration at 50 cm⁻¹, with the largest move of an atom taken as 0.1 Å, the first-order changes of length include −0.02 to +0.02 Å for Cd–Te (2.83 Å long).", "For the three strongest lines above 50 cm⁻¹, the sites with at least 15% of the kinetic energy are: Te3 (33%), Te2 (31%) and Cd (19%) in the A′ line at 50 cm⁻¹; Te3 (35%), Cd (25%) and Te2 (16%) in the A″ line at 64 cm⁻¹; Te1 (49%), Te2 (23%) and Te3 (23%) in the A′ line at 116 cm⁻¹. An element's sites are numbered in the structure's order.", "With a least direct gap of only 2.40 eV in r²SCAN+rVV10, the Raman strengths are rough, and in our test a gap of 1.2 eV gave ZnO the wrong strongest line. They grow fast as a gap narrows, so any error in the gap shows in them, and a laser of 2.33 eV that is near the real gap, or above it, gives other strengths, by resonance.", "Polar modes are given at their transverse frequencies, with only the Raman area that is scattered within about 15 cm⁻¹ of those. Their longitudinal and oblique waves scatter at other frequencies, up to 281 cm⁻¹, and are left out of the lines, the total and the shares.", "A separate calculation of its harmonic spectrum, by frozen waves, found no imaginary mode at its own wavevectors."]}, "run_times": {"this_property": ["r²SCAN+rVV10 finite-difference Γ-point phonons with their ground state (12 atoms, 36 k-points): 1.7 min on 16 vCPUs (AMD EPYC).", "r²SCAN DFPT permittivity and Born charges with their ground state (12 atoms, 36 k-points, further k-points of its own for the field's response): 88 s on 16 vCPUs (AMD EPYC).", "r²SCAN DFPT Raman tensors and χ⁽²⁾ with their ground state (12 atoms, 3×3×3 k-mesh, 5×5×5 k-mesh for the density and further k-points of its own for the field's response): 10 min on 16 vCPUs (AMD EPYC).", "Together these used 3.6 vCPU-hours."]}}